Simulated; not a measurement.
{"material": "amorphous Ga₀.₆Al₀.₄O₁.₅ on GaN", "family": "amorphous insulators on GaN and silicon carbide", "design": {"channel": "GaN", "host": "Ga", "guest": "Al", "share": 0.4, "nitrogen": 0}, "what": "one periodic stack of amorphous Ga₀.₆Al₀.₄O₁.₅ and GaN(0001), with two interfaces", "formula": "Al21Ga151H18N120O87", "method": "Quenched from the melt with the learned potential PET-MAD, and partly relaxed in r²SCAN with the channel's inner planes held. The barriers use this stack's line-up, HSE06 edges for the channel, and dielectric-dependent PBE0 edges for the vibrating glass. The channel is two mirrored halves, whose backs are capped with hydrogen and face each other across a gap.", "check_against_measurements": {"summary": "Barriers for holes were compared with 18 photoemission values from three groups, mostly of simple oxides on GaN. A change of insulator within one group's values was 0.63 eV off, against 1.03 eV for predicting no change, but among the metal oxides alone it was hardly better than predicting no change. Barriers for electrons failed the same check (1.6 eV off, no better than no change), and oxynitrides, the interface's own dipole and the other properties are unchecked.", "properties": {"barrier for holes": {"bar": "missed, with an error in a change of 0.63 eV, where 0.5 was allowed and predicting no change gives 1.03", "least_change_taken_as_resolved": "0.65 eV"}}, "failed": {"barrier for electrons": "an error in a change of 1.63 eV, against a bar of 0.50 and 1.60 for predicting no change"}}, "known_limit": "Against 12 measured cases on GaN and SiC, ten of this method's conduction edges were within about 0.8 eV, as often high as low. MgO's was about 3 eV too low, and that of an oxide of Al and Ti 1.5 eV too high. So a change in the barrier for electrons between insulators was no better than predicting none.", "caveats": ["By our own rule, a cell is partly crystallised if its cations' strongest Bragg peak is over half a perfect crystal's. Glassy ones have 0.15 to 0.4 of it, and some lie between.", "The hybrid's gaps of these glasses can miss those of real films by about 2 eV either way. Silica's is 9.9 eV against a measured 8.9 (Afanas'ev and Stesmans, 2000), and MgO's barriers on GaN are 2.3 eV for holes and 0.1 for electrons, against a measured 1.2 and 2.8 (Supardan and colleagues, 2019)."], "against_photoemission": "This very pair wasn't compared. In the check's Ga₂O₃ on GaN, the insulator's conduction edge over the channel's valence edge is 0.38 eV below one group's measured value, and the barrier for holes is within 0.1 eV of one group's measured value. This design may miss by another amount.", "quench_ps": 13.8, "partly_crystallised": false, "strongest_bragg_peak_of_the_cations": 0.182, "barriers_ev": {"electrons": 1.438, "holes": 0.791}, "r2scan_gap_at_one_k_point_ev": 1.984, "largest_force_left_ev_angstrom": 0.071, "structure_from_learned_potential": {"lattice_angstrom": [[9.567, 5.524, 0.0], [-9.567, 5.524, 0.0], [0.0, 0.0, 47.427]], "sites_fractional": [["Ga", 0.0096, 0.5074, 0.5908], ["Ga", 0.1668, 0.8344, 0.5932], ["Ga", 0.0032, 0.005, 0.5903], ["Ga", 0.1717, 0.3336, 0.5894], ["Ga", 0.3421, 0.6674, 0.5907], ["Ga", 0.3316, 0.1614, 0.5921], ["Ga", 0.5025, 0.5026, 0.592], ["Ga", 0.6722, 0.842, 0.5908], ["Ga", 0.4952, 0.995, 0.5923], ["Ga", 0.6698, 0.3366, 0.5908], ["Ga", 0.8359, 0.6701, 0.592], ["Ga", 0.8362, 0.1681, 0.5903], ["N", 0.1751, 0.6721, 0.5788], ["N", 0.332, 0.9971, 0.5779], ["N", 0.1704, 0.1666, 0.5767], ["N", 0.3383, 0.5012, 0.5769], ["N", 0.5035, 0.8355, 0.577], ["N", 0.5001, 0.3325, 0.5792], ["N", 0.6692, 0.6709, 0.5787], ["N", 0.8378, 0.0047, 0.5767], ["N", 0.6647, 0.1657, 0.5793], ["N", 0.839, 0.504, 0.578], ["N", 0.0016, 0.8351, 0.5787], ["N", 0.0042, 0.3375, 0.5779], ["Ga", 0.1683, 0.668, 0.5371], ["Ga", 0.333, 0.9994, 0.5371], ["Ga", 0.1673, 0.1663, 0.5363], ["Ga", 0.3344, 0.5005, 0.5363], ["Ga", 0.5005, 0.8339, 0.5366], ["Ga", 0.4992, 0.3329, 0.5373], ["Ga", 0.6669, 0.6673, 0.5372], ["Ga", 0.8338, 0.0003, 0.5362], ["Ga", 0.6657, 0.1659, 0.5372], ["Ga", 0.8343, 0.5008, 0.5368], ["Ga", 0.0005, 0.8335, 0.5372], ["Ga", 0.0007, 0.334, 0.5366], ["N", 0.0, 0.5, 0.5233], ["N", 0.1667, 0.8333, 0.5233], ["N", 0.0, 0.0, 0.5233], ["N", 0.1667, 0.3333, 0.5233], ["N", 0.3333, 0.6667, 0.5233], ["N", 0.3333, 0.1667, 0.5233], ["N", 0.5, 0.5, 0.5233], ["N", 0.6667, 0.8333, 0.5233], ["N", 0.5, 0.0, 0.5233], ["N", 0.6667, 0.3333, 0.5233], ["N", 0.8333, 0.6667, 0.5233], ["N", 0.8333, 0.1667, 0.5233], ["Ga", 0.0, 0.5, 0.4821], ["Ga", 0.1667, 0.8333, 0.4821], ["Ga", 0.0, 0.0, 0.4821], ["Ga", 0.1667, 0.3333, 0.4821], ["Ga", 0.3333, 0.6667, 0.4821], ["Ga", 0.3333, 0.1667, 0.4821], ["Ga", 0.5, 0.5, 0.4821], ["Ga", 0.6667, 0.8333, 0.4821], ["Ga", 0.5, 0.0, 0.4821], ["Ga", 0.6667, 0.3333, 0.4821], ["Ga", 0.8333, 0.6667, 0.4821], ["Ga", 0.8333, 0.1667, 0.4821], ["N", 0.1667, 0.6667, 0.4686], ["N", 0.3333, 1.0, 0.4686], ["N", 0.1667, 0.1667, 0.4686], ["N", 0.3333, 0.5, 0.4686], ["N", 0.5, 0.8333, 0.4686], ["N", 0.5, 0.3333, 0.4686], ["N", 0.6667, 0.6667, 0.4686], ["N", 0.8333, 1.0, 0.4686], ["N", 0.6667, 0.1667, 0.4686], ["N", 0.8333, 0.5, 0.4686], ["N", 0.0, 0.8333, 0.4686], ["N", 1.0, 0.3333, 0.4686], ["Ga", 0.1667, 0.6667, 0.4273], ["Ga", 0.3333, 1.0, 0.4273], ["Ga", 0.1667, 0.1667, 0.4273], ["Ga", 0.3333, 0.5, 0.4273], ["Ga", 0.5, 0.8333, 0.4273], ["Ga", 0.5, 0.3333, 0.4273], ["Ga", 0.6667, 0.6667, 0.4273], ["Ga", 0.8333, 1.0, 0.4273], ["Ga", 0.6667, 0.1667, 0.4273], ["Ga", 0.8333, 0.5, 0.4273], ["Ga", 0.0, 0.8333, 0.4273], ["Ga", 1.0, 0.3333, 0.4273], ["N", 0.0, 0.5, 0.4138], ["N", 0.1667, 0.8333, 0.4138], ["N", 0.0, 0.0, 0.4138], ["N", 0.1667, 0.3333, 0.4138], ["N", 0.3333, 0.6667, 0.4138], ["N", 0.3333, 0.1667, 0.4138], ["N", 0.5, 0.5, 0.4138], ["N", 0.6667, 0.8333, 0.4138], ["N", 0.5, 0.0, 0.4138], ["N", 0.6667, 0.3333, 0.4138], ["N", 0.8333, 0.6667, 0.4138], ["N", 0.8333, 0.1667, 0.4138], ["Ga", 0.0, 0.5, 0.3725], ["Ga", 0.1667, 0.8333, 0.3725], ["Ga", 0.0, 0.0, 0.3725], ["Ga", 0.1667, 0.3333, 0.3725], ["Ga", 0.3333, 0.6667, 0.3725], ["Ga", 0.3333, 0.1667, 0.3725], ["Ga", 0.5, 0.5, 0.3725], ["Ga", 0.6667, 0.8333, 0.3725], ["Ga", 0.5, 0.0, 0.3725], ["Ga", 0.6667, 0.3333, 0.3725], ["Ga", 0.8333, 0.6667, 0.3725], ["Ga", 0.8333, 0.1667, 0.3725], ["N", 0.1667, 0.6667, 0.3591], ["N", 0.3333, 1.0, 0.3591], ["N", 0.1667, 0.1667, 0.3591], ["N", 0.3333, 0.5, 0.3591], ["N", 0.5, 0.8333, 0.3591], ["N", 0.5, 0.3333, 0.3591], ["N", 0.6667, 0.6667, 0.3591], ["N", 0.8333, 1.0, 0.3591], ["N", 0.6667, 0.1667, 0.3591], ["N", 0.8333, 0.5, 0.3591], ["N", 0.0, 0.8333, 0.3591], ["N", 1.0, 0.3333, 0.3591], ["H", 0.3333, 1.0, 0.3375], ["H", 0.1667, 0.1667, 0.3375], ["H", 0.3333, 0.5, 0.3375], ["H", 0.5, 0.8333, 0.3375], ["H", 0.6667, 0.6667, 0.3375], ["H", 0.6667, 0.1667, 0.3375], ["H", 0.8333, 0.5, 0.3375], ["H", 0.0, 0.8333, 0.3375], ["H", 1.0, 0.3333, 0.3375], ["Ga", 0.0009, 0.4985, 0.0007], ["Ga", 0.1693, 0.8319, 0.0013], ["Ga", 0.005, 0.9978, 0.0012], ["Ga", 0.1648, 0.3295, 0.0005], ["Ga", 0.332, 0.6614, 0.0018], ["Ga", 0.3326, 0.1659, 0.0006], ["Ga", 0.4973, 0.4941, 0.0004], ["Ga", 0.6601, 0.8242, 0.0003], ["Ga", 0.4975, 0.0006, 0.9995], ["Ga", 0.6704, 0.3323, 0.0009], ["Ga", 0.8334, 0.664, 0.0002], ["Ga", 0.8306, 0.157, 0.9983], ["N", 0.1665, 0.6641, 0.0144], ["N", 0.3336, 0.9996, 0.0141], ["N", 0.1676, 0.1638, 0.0152], ["N", 0.3307, 0.4956, 0.0148], ["N", 0.4977, 0.834, 0.0132], ["N", 0.5022, 0.329, 0.0134], ["N", 0.6671, 0.6627, 0.0137], ["N", 0.8324, 0.9929, 0.0123], ["N", 0.6669, 0.1627, 0.0131], ["N", 0.8343, 0.4995, 0.0138], ["N", 0.0004, 0.8282, 0.0137], ["N", 0.9928, 0.3276, 0.0127], ["Ga", 0.1666, 0.6663, 0.0552], ["Ga", 0.3337, 0.0003, 0.055], ["Ga", 0.1672, 0.1666, 0.0553], ["Ga", 0.3328, 0.499, 0.0552], ["Ga", 0.4997, 0.834, 0.0547], ["Ga", 0.5002, 0.3327, 0.0547], ["Ga", 0.6669, 0.6661, 0.0548], ["Ga", 0.8333, 0.9995, 0.0543], ["Ga", 0.6669, 0.166, 0.0545], ["Ga", 0.8337, 0.5003, 0.0549], ["Ga", 0.0, 0.8325, 0.0549], ["Ga", 0.9988, 0.3323, 0.0543], ["N", 0.0, 0.5, 0.0683], ["N", 0.1667, 0.8333, 0.0683], ["N", 0.0, 0.0, 0.0683], ["N", 0.1667, 0.3333, 0.0683], ["N", 0.3333, 0.6667, 0.0683], ["N", 0.3333, 0.1667, 0.0683], ["N", 0.5, 0.5, 0.0683], ["N", 0.6667, 0.8333, 0.0683], ["N", 0.5, 0.0, 0.0683], ["N", 0.6667, 0.3333, 0.0683], ["N", 0.8333, 0.6667, 0.0683], ["N", 0.8333, 0.1667, 0.0683], ["Ga", 0.0, 0.5, 0.1095], ["Ga", 0.1667, 0.8333, 0.1095], ["Ga", 0.0, 0.0, 0.1095], ["Ga", 0.1667, 0.3333, 0.1095], ["Ga", 0.3333, 0.6667, 0.1095], ["Ga", 0.3333, 0.1667, 0.1095], ["Ga", 0.5, 0.5, 0.1095], ["Ga", 0.6667, 0.8333, 0.1095], ["Ga", 0.5, 0.0, 0.1095], ["Ga", 0.6667, 0.3333, 0.1095], ["Ga", 0.8333, 0.6667, 0.1095], ["Ga", 0.8333, 0.1667, 0.1095], ["N", 0.1667, 0.6667, 0.123], ["N", 0.3333, 1.0, 0.123], ["N", 0.1667, 0.1667, 0.123], ["N", 0.3333, 0.5, 0.123], ["N", 0.5, 0.8333, 0.123], ["N", 0.5, 0.3333, 0.123], ["N", 0.6667, 0.6667, 0.123], ["N", 0.8333, 1.0, 0.123], ["N", 0.6667, 0.1667, 0.123], ["N", 0.8333, 0.5, 0.123], ["N", 0.0, 0.8333, 0.123], ["N", 1.0, 0.3333, 0.123], ["Ga", 0.1667, 0.6667, 0.1643], ["Ga", 0.3333, 1.0, 0.1643], ["Ga", 0.1667, 0.1667, 0.1643], ["Ga", 0.3333, 0.5, 0.1643], ["Ga", 0.5, 0.8333, 0.1643], ["Ga", 0.5, 0.3333, 0.1643], ["Ga", 0.6667, 0.6667, 0.1643], ["Ga", 0.8333, 1.0, 0.1643], ["Ga", 0.6667, 0.1667, 0.1643], ["Ga", 0.8333, 0.5, 0.1643], ["Ga", 0.0, 0.8333, 0.1643], ["Ga", 1.0, 0.3333, 0.1643], ["N", 0.0, 0.5, 0.1778], ["N", 0.1667, 0.8333, 0.1778], ["N", 0.0, 0.0, 0.1778], ["N", 0.1667, 0.3333, 0.1778], ["N", 0.3333, 0.6667, 0.1778], ["N", 0.3333, 0.1667, 0.1778], ["N", 0.5, 0.5, 0.1778], ["N", 0.6667, 0.8333, 0.1778], ["N", 0.5, 0.0, 0.1778], ["N", 0.6667, 0.3333, 0.1778], ["N", 0.8333, 0.6667, 0.1778], ["N", 0.8333, 0.1667, 0.1778], ["Ga", 0.0, 0.5, 0.219], ["Ga", 0.1667, 0.8333, 0.219], ["Ga", 0.0, 0.0, 0.219], ["Ga", 0.1667, 0.3333, 0.219], ["Ga", 0.3333, 0.6667, 0.219], ["Ga", 0.3333, 0.1667, 0.219], ["Ga", 0.5, 0.5, 0.219], ["Ga", 0.6667, 0.8333, 0.219], ["Ga", 0.5, 0.0, 0.219], ["Ga", 0.6667, 0.3333, 0.219], ["Ga", 0.8333, 0.6667, 0.219], ["Ga", 0.8333, 0.1667, 0.219], ["N", 0.1667, 0.6667, 0.2325], ["N", 0.3333, 1.0, 0.2325], ["N", 0.1667, 0.1667, 0.2325], ["N", 0.3333, 0.5, 0.2325], ["N", 0.5, 0.8333, 0.2325], ["N", 0.5, 0.3333, 0.2325], ["N", 0.6667, 0.6667, 0.2325], ["N", 0.8333, 1.0, 0.2325], ["N", 0.6667, 0.1667, 0.2325], ["N", 0.8333, 0.5, 0.2325], ["N", 0.0, 0.8333, 0.2325], ["N", 1.0, 0.3333, 0.2325], ["H", 0.3333, 1.0, 0.254], ["H", 0.1667, 0.1667, 0.254], ["H", 0.3333, 0.5, 0.254], ["H", 0.5, 0.8333, 0.254], ["H", 0.6667, 0.6667, 0.254], ["H", 0.6667, 0.1667, 0.254], ["H", 0.8333, 0.5, 0.254], ["H", 0.0, 0.8333, 0.254], ["H", 1.0, 0.3333, 0.254], ["O", 0.3195, 0.1693, 0.856], ["Al", 0.6729, 0.5075, 0.6453], ["O", 0.733, 0.733, 0.8776], ["Al", 0.8471, 0.225, 0.7026], ["O", 0.3416, 0.3221, 0.6715], ["Al", 0.5396, 0.0951, 0.7935], ["O", 0.7854, 0.0607, 0.6852], ["Ga", 0.8506, 0.0295, 0.6494], ["O", 0.4486, 0.6038, 0.9092], ["O", 0.616, 0.7901, 0.9622], ["O", 0.6397, 0.7616, 0.7304], ["Al", 0.4714, 0.3701, 0.6976], ["Ga", 0.3702, 0.8131, 0.8499], ["O", 0.4731, 0.9423, 0.7235], ["Ga", 0.184, 0.1715, 0.6477], ["Ga", 0.4581, 0.6147, 0.946], ["Al", 0.8566, 0.2679, 0.8298], ["O", 0.4897, 0.7359, 0.851], ["O", 0.492, 0.0461, 0.9597], ["Ga", 0.0591, 0.0444, 0.7014], ["O", 0.8982, 0.6735, 0.8277], ["O", 0.0919, 0.0355, 0.8136], ["Ga", 0.3438, 0.4852, 0.6487], ["O", 0.0006, 0.0273, 0.6288], ["Ga", 0.7546, 0.3389, 0.7555], ["Ga", 0.9754, 0.8454, 0.8046], ["O", 0.6562, 0.4732, 0.6829], ["Ga", 0.5166, 0.8504, 0.7552], ["Al", 0.4797, 0.5981, 0.7432], ["O", 0.1152, 0.5737, 0.774], ["O", 0.165, 0.1815, 0.9129], ["O", 0.8838, 0.2884, 0.7676], ["Al", 0.4612, 0.2969, 0.7576], ["O", 0.5697, 0.2299, 0.7693], ["O", 0.371, 0.6822, 0.7341], ["Ga", 0.9618, 0.8094, 0.6571], ["O", 0.6762, 0.1763, 0.9102], ["O", 0.2684, 0.7793, 0.6735], ["O", 0.0001, 0.8156, 0.9048], ["O", 0.9369, 0.1706, 0.8191], ["Al", 0.1594, 0.814, 0.8947], ["O", 0.8104, 0.2534, 0.8648], ["Ga", 0.9622, 0.5809, 0.8027], ["O", 0.6089, 0.9046, 0.9053], ["O", 0.5363, 0.8008, 0.6786], ["O", 0.8273, 0.0131, 0.8696], ["O", 0.1328, 0.8076, 0.6327], ["Ga", 0.5649, 0.7346, 0.886], ["Al", 0.6613, 0.1726, 0.9462], ["Al", 0.1111, 0.6618, 0.6553], ["O", 0.9584, 0.0715, 0.769], ["O", 0.8952, 0.9258, 0.7187], ["Ga", 0.8135, 0.891, 0.754], ["O", 0.7087, 0.1527, 0.8071], ["Al", 0.5055, 0.8293, 0.6434], ["O", 0.4416, 0.939, 0.6297], ["Ga", 0.4821, 0.1526, 0.8554], ["O", 0.2078, 0.8365, 0.9623], ["Al", 0.743, 0.333, 0.8885], ["O", 0.4524, 0.0914, 0.6781], ["O", 0.3058, 0.2164, 0.7787], ["O", 0.0202, 0.512, 0.631], ["Ga", 0.2789, 0.1419, 0.8166], ["O", 0.2932, 0.1072, 0.6298], ["O", 0.5211, 0.0052, 0.859], ["O", 0.4277, 0.1094, 0.8171], ["O", 0.1814, 0.6938, 0.9131], ["Ga", 0.1622, 0.4709, 0.8039], ["O", 0.6065, 0.5856, 0.8182], ["O", 0.2968, 0.6961, 0.8168], ["O", 0.0349, 0.9875, 0.9628], ["O", 0.7628, 0.0998, 0.96], ["Al", 0.886, 0.8991, 0.8879], ["O", 0.4729, 0.2492, 0.7221], ["O", 0.7202, 0.3402, 0.9622], ["O", 0.2236, 0.8283, 0.8608], ["Al", 0.5216, 0.1142, 0.7113], ["O", 0.0376, 0.9975, 0.867], ["Ga", 0.9429, 0.8281, 0.9403], ["O", 0.7016, 0.2083, 0.7223], ["Ga", 0.7192, 0.8639, 0.6967], ["O", 0.3159, 0.6449, 0.9627], ["Al", 0.8525, 0.5035, 0.9452], ["O", 0.1545, 0.3733, 0.7688], ["Ga", 0.7534, 0.696, 0.8412], ["Ga", 0.1414, 0.2029, 0.7626], ["Al", 0.3228, 0.0046, 0.9455], ["Al", 0.9487, 0.0387, 0.8392], ["O", 0.8512, 0.1894, 0.6295], ["Al", 0.8387, 0.1231, 0.7845], ["Ga", 0.7106, 0.9369, 0.938], ["O", 0.1237, 0.9613, 0.6751], ["O", 0.2154, 0.3334, 0.6265], ["Ga", 0.3851, 0.7759, 0.7012], ["O", 0.3067, 0.1422, 0.9615], ["O", 0.8512, 0.3543, 0.6791], ["O", 0.8226, 0.6621, 0.6314], ["O", 0.3847, 0.66, 0.6287], ["O", 0.4022, 0.4591, 0.7177], ["O", 0.2763, 0.993, 0.9095], ["O", 0.8856, 0.4846, 0.7324], ["Al", 0.0385, 0.4184, 0.7502], ["O", 0.6752, 0.9014, 0.6277], ["O", 0.9895, 0.4426, 0.8206], ["Ga", 0.8537, 0.3479, 0.6418], ["O", 0.7893, 0.4798, 0.785], ["Ga", 0.8369, 0.4993, 0.6968], ["O", 0.6069, 0.3187, 0.8684], ["O", 0.2404, 0.5047, 0.6769], ["O", 0.8524, 0.659, 0.96], ["O", 0.4285, 0.9205, 0.78], ["O", 0.0932, 0.777, 0.7923], ["Ga", 0.6968, 0.5822, 0.7846], ["Ga", 0.4518, 0.6231, 0.816], ["O", 0.1285, 0.2821, 0.9645], ["O", 0.5215, 0.5055, 0.6318], ["Ga", 0.2054, 0.0966, 0.8866], ["O", 0.7033, 0.9711, 0.7664], ["O", 0.5517, 0.4841, 0.7597], ["O", 0.0146, 0.5374, 0.9618], ["O", 0.0638, 0.1767, 0.6753], ["O", 0.8338, 0.4732, 0.9103], ["Ga", 0.1961, 0.3495, 0.6995], ["O", 0.4931, 0.6842, 0.7779], ["O", 0.8383, 0.7617, 0.7742], ["O", 0.7022, 0.3716, 0.63], ["O", 0.8442, 0.9053, 0.9238], ["Ga", 0.313, 0.9733, 0.6552], ["Al", 0.1625, 0.1646, 0.9481], ["Ga", 0.25, 0.7658, 0.7864], ["O", 0.0222, 0.329, 0.7175], ["Ga", 0.6917, 0.0597, 0.8792], ["O", 0.8248, 0.8549, 0.6668], ["O", 0.179, 0.1927, 0.7246], ["O", 0.8368, 0.8725, 0.8241], ["Al", 0.1817, 0.6681, 0.9477], ["O", 0.968, 0.6521, 0.6761], ["O", 0.2963, 0.4514, 0.8207], ["O", 0.4806, 0.4837, 0.9632]]}, "structure_after_r2scan": {"lattice_angstrom": [[9.567, 5.524, 0.0], [-9.567, 5.524, 0.0], [0.0, 0.0, 47.427]], "sites_fractional": [["Ga", 0.0086, 0.5078, 0.5909], ["Ga", 0.1656, 0.835, 0.5929], ["Ga", 0.0018, 0.0043, 0.5903], ["Ga", 0.1703, 0.3331, 0.5896], ["Ga", 0.3412, 0.6674, 0.5907], ["Ga", 0.3304, 0.1619, 0.5921], ["Ga", 0.5013, 0.5028, 0.5921], ["Ga", 0.6715, 0.8427, 0.591], ["Ga", 0.4943, 0.9953, 0.5923], ["Ga", 0.6688, 0.3373, 0.5909], ["Ga", 0.8347, 0.6702, 0.592], ["Ga", 0.8353, 0.1683, 0.5906], ["N", 0.1743, 0.6724, 0.5788], ["N", 0.3313, 0.9978, 0.5779], ["N", 0.1689, 0.1663, 0.5767], ["N", 0.3371, 0.5009, 0.577], ["N", 0.5027, 0.8358, 0.577], ["N", 0.4993, 0.333, 0.5792], ["N", 0.6681, 0.6713, 0.5787], ["N", 0.8371, 0.0054, 0.5767], ["N", 0.6642, 0.1664, 0.5794], ["N", 0.8384, 0.5045, 0.5779], ["N", 0.0004, 0.8349, 0.5784], ["N", 0.0033, 0.3379, 0.578], ["Ga", 0.1682, 0.6681, 0.5372], ["Ga", 0.3329, 0.9995, 0.5371], ["Ga", 0.1672, 0.1664, 0.5364], ["Ga", 0.3343, 0.5004, 0.5364], ["Ga", 0.5004, 0.8339, 0.5366], ["Ga", 0.4991, 0.333, 0.5374], ["Ga", 0.6668, 0.6675, 0.5373], ["Ga", 0.8338, 0.0005, 0.5363], ["Ga", 0.6656, 0.166, 0.5374], ["Ga", 0.8342, 0.501, 0.5369], ["Ga", 0.0002, 0.8334, 0.5372], ["Ga", 0.0006, 0.3341, 0.5368], ["N", 0.0, 0.5, 0.5233], ["N", 0.1667, 0.8333, 0.5233], ["N", 0.0, 0.0, 0.5233], ["N", 0.1667, 0.3333, 0.5233], ["N", 0.3333, 0.6667, 0.5233], ["N", 0.3333, 0.1667, 0.5233], ["N", 0.5, 0.5, 0.5233], ["N", 0.6667, 0.8333, 0.5233], ["N", 0.5, 0.0, 0.5233], ["N", 0.6667, 0.3333, 0.5233], ["N", 0.8333, 0.6667, 0.5233], ["N", 0.8333, 0.1667, 0.5233], ["Ga", 0.0, 0.5, 0.4821], ["Ga", 0.1667, 0.8333, 0.4821], ["Ga", 0.0, 0.0, 0.4821], ["Ga", 0.1667, 0.3333, 0.4821], ["Ga", 0.3333, 0.6667, 0.4821], ["Ga", 0.3333, 0.1667, 0.4821], ["Ga", 0.5, 0.5, 0.4821], ["Ga", 0.6667, 0.8333, 0.4821], ["Ga", 0.5, 0.0, 0.4821], ["Ga", 0.6667, 0.3333, 0.4821], ["Ga", 0.8333, 0.6667, 0.4821], ["Ga", 0.8333, 0.1667, 0.4821], ["N", 0.1667, 0.6667, 0.4686], ["N", 0.3333, 1.0, 0.4686], ["N", 0.1667, 0.1667, 0.4686], ["N", 0.3333, 0.5, 0.4686], ["N", 0.5, 0.8333, 0.4686], ["N", 0.5, 0.3333, 0.4686], ["N", 0.6667, 0.6667, 0.4686], ["N", 0.8333, 1.0, 0.4686], ["N", 0.6667, 0.1667, 0.4686], ["N", 0.8333, 0.5, 0.4686], ["N", 0.0, 0.8333, 0.4686], ["N", 1.0, 0.3333, 0.4686], ["Ga", 0.1667, 0.6667, 0.4273], ["Ga", 0.3333, 1.0, 0.4273], ["Ga", 0.1667, 0.1667, 0.4273], ["Ga", 0.3333, 0.5, 0.4273], ["Ga", 0.5, 0.8333, 0.4273], ["Ga", 0.5, 0.3333, 0.4273], ["Ga", 0.6667, 0.6667, 0.4273], ["Ga", 0.8333, 1.0, 0.4273], ["Ga", 0.6667, 0.1667, 0.4273], ["Ga", 0.8333, 0.5, 0.4273], ["Ga", 0.0, 0.8333, 0.4273], ["Ga", 1.0, 0.3333, 0.4273], ["N", 0.0, 0.5, 0.4138], ["N", 0.1667, 0.8333, 0.4138], ["N", 0.0, 0.0, 0.4138], ["N", 0.1667, 0.3333, 0.4138], ["N", 0.3333, 0.6667, 0.4138], ["N", 0.3333, 0.1667, 0.4138], ["N", 0.5, 0.5, 0.4138], ["N", 0.6667, 0.8333, 0.4138], ["N", 0.5, 0.0, 0.4138], ["N", 0.6667, 0.3333, 0.4138], ["N", 0.8333, 0.6667, 0.4138], ["N", 0.8333, 0.1667, 0.4138], ["Ga", 0.0, 0.5, 0.3725], ["Ga", 0.1667, 0.8333, 0.3725], ["Ga", 0.0, 0.0, 0.3725], ["Ga", 0.1667, 0.3333, 0.3725], ["Ga", 0.3333, 0.6667, 0.3725], ["Ga", 0.3333, 0.1667, 0.3725], ["Ga", 0.5, 0.5, 0.3725], ["Ga", 0.6667, 0.8333, 0.3725], ["Ga", 0.5, 0.0, 0.3725], ["Ga", 0.6667, 0.3333, 0.3725], ["Ga", 0.8333, 0.6667, 0.3725], ["Ga", 0.8333, 0.1667, 0.3725], ["N", 0.1667, 0.6667, 0.3591], ["N", 0.3333, 1.0, 0.3591], ["N", 0.1667, 0.1667, 0.3591], ["N", 0.3333, 0.5, 0.3591], ["N", 0.5, 0.8333, 0.3591], ["N", 0.5, 0.3333, 0.3591], ["N", 0.6667, 0.6667, 0.3591], ["N", 0.8333, 1.0, 0.3591], ["N", 0.6667, 0.1667, 0.3591], ["N", 0.8333, 0.5, 0.3591], ["N", 0.0, 0.8333, 0.3591], ["N", 1.0, 0.3333, 0.3591], ["H", 0.3333, 1.0, 0.3375], ["H", 0.1667, 0.1667, 0.3375], ["H", 0.3333, 0.5, 0.3375], ["H", 0.5, 0.8333, 0.3375], ["H", 0.6667, 0.6667, 0.3375], ["H", 0.6667, 0.1667, 0.3375], ["H", 0.8333, 0.5, 0.3375], ["H", 0.0, 0.8333, 0.3375], ["H", 1.0, 0.3333, 0.3375], ["Ga", 0.9993, 0.4999, 0.0005], ["Ga", 0.1682, 0.8331, 0.0012], ["Ga", 0.0032, 0.9986, 0.0011], ["Ga", 0.163, 0.3306, 0.0005], ["Ga", 0.3302, 0.6626, 0.0015], ["Ga", 0.3307, 0.1667, 0.0005], ["Ga", 0.4956, 0.4952, 0.0001], ["Ga", 0.658, 0.8253, 0.0001], ["Ga", 0.4961, 0.0024, 0.9994], ["Ga", 0.6693, 0.334, 0.001], ["Ga", 0.832, 0.6657, 0.0001], ["Ga", 0.8291, 0.1584, 0.998], ["N", 0.1651, 0.6652, 0.0143], ["N", 0.3325, 0.0009, 0.0141], ["N", 0.166, 0.1645, 0.0152], ["N", 0.3295, 0.497, 0.0146], ["N", 0.496, 0.8353, 0.0132], ["N", 0.5007, 0.3302, 0.0132], ["N", 0.6655, 0.664, 0.0136], ["N", 0.8307, 0.994, 0.0121], ["N", 0.6659, 0.1642, 0.0131], ["N", 0.8332, 0.5012, 0.0139], ["N", 0.9995, 0.8294, 0.0137], ["N", 0.9914, 0.3291, 0.0127], ["Ga", 0.1665, 0.6664, 0.0551], ["Ga", 0.3336, 0.0005, 0.0549], ["Ga", 0.167, 0.1667, 0.0553], ["Ga", 0.3326, 0.4993, 0.055], ["Ga", 0.4993, 0.8341, 0.0545], ["Ga", 0.4999, 0.3329, 0.0545], ["Ga", 0.6667, 0.6662, 0.0546], ["Ga", 0.8331, 0.9996, 0.0541], ["Ga", 0.6668, 0.1661, 0.0544], ["Ga", 0.8336, 0.5006, 0.0549], ["Ga", 0.9999, 0.8327, 0.0548], ["Ga", 0.9985, 0.3325, 0.0542], ["N", 0.0, 0.5, 0.0683], ["N", 0.1667, 0.8333, 0.0683], ["N", 0.0, 0.0, 0.0683], ["N", 0.1667, 0.3333, 0.0683], ["N", 0.3333, 0.6667, 0.0683], ["N", 0.3333, 0.1667, 0.0683], ["N", 0.5, 0.5, 0.0683], ["N", 0.6667, 0.8333, 0.0683], ["N", 0.5, 0.0, 0.0683], ["N", 0.6667, 0.3333, 0.0683], ["N", 0.8333, 0.6667, 0.0683], ["N", 0.8333, 0.1667, 0.0683], ["Ga", 0.0, 0.5, 0.1095], ["Ga", 0.1667, 0.8333, 0.1095], ["Ga", 0.0, 0.0, 0.1095], ["Ga", 0.1667, 0.3333, 0.1095], ["Ga", 0.3333, 0.6667, 0.1095], ["Ga", 0.3333, 0.1667, 0.1095], ["Ga", 0.5, 0.5, 0.1095], ["Ga", 0.6667, 0.8333, 0.1095], ["Ga", 0.5, 0.0, 0.1095], ["Ga", 0.6667, 0.3333, 0.1095], ["Ga", 0.8333, 0.6667, 0.1095], ["Ga", 0.8333, 0.1667, 0.1095], ["N", 0.1667, 0.6667, 0.123], ["N", 0.3333, 1.0, 0.123], ["N", 0.1667, 0.1667, 0.123], ["N", 0.3333, 0.5, 0.123], ["N", 0.5, 0.8333, 0.123], ["N", 0.5, 0.3333, 0.123], ["N", 0.6667, 0.6667, 0.123], ["N", 0.8333, 1.0, 0.123], ["N", 0.6667, 0.1667, 0.123], ["N", 0.8333, 0.5, 0.123], ["N", 0.0, 0.8333, 0.123], ["N", 1.0, 0.3333, 0.123], ["Ga", 0.1667, 0.6667, 0.1643], ["Ga", 0.3333, 1.0, 0.1643], ["Ga", 0.1667, 0.1667, 0.1643], ["Ga", 0.3333, 0.5, 0.1643], ["Ga", 0.5, 0.8333, 0.1643], ["Ga", 0.5, 0.3333, 0.1643], ["Ga", 0.6667, 0.6667, 0.1643], ["Ga", 0.8333, 1.0, 0.1643], ["Ga", 0.6667, 0.1667, 0.1643], ["Ga", 0.8333, 0.5, 0.1643], ["Ga", 0.0, 0.8333, 0.1643], ["Ga", 1.0, 0.3333, 0.1643], ["N", 0.0, 0.5, 0.1778], ["N", 0.1667, 0.8333, 0.1778], ["N", 0.0, 0.0, 0.1778], ["N", 0.1667, 0.3333, 0.1778], ["N", 0.3333, 0.6667, 0.1778], ["N", 0.3333, 0.1667, 0.1778], ["N", 0.5, 0.5, 0.1778], ["N", 0.6667, 0.8333, 0.1778], ["N", 0.5, 0.0, 0.1778], ["N", 0.6667, 0.3333, 0.1778], ["N", 0.8333, 0.6667, 0.1778], ["N", 0.8333, 0.1667, 0.1778], ["Ga", 0.0, 0.5, 0.219], ["Ga", 0.1667, 0.8333, 0.219], ["Ga", 0.0, 0.0, 0.219], ["Ga", 0.1667, 0.3333, 0.219], ["Ga", 0.3333, 0.6667, 0.219], ["Ga", 0.3333, 0.1667, 0.219], ["Ga", 0.5, 0.5, 0.219], ["Ga", 0.6667, 0.8333, 0.219], ["Ga", 0.5, 0.0, 0.219], ["Ga", 0.6667, 0.3333, 0.219], ["Ga", 0.8333, 0.6667, 0.219], ["Ga", 0.8333, 0.1667, 0.219], ["N", 0.1667, 0.6667, 0.2325], ["N", 0.3333, 1.0, 0.2325], ["N", 0.1667, 0.1667, 0.2325], ["N", 0.3333, 0.5, 0.2325], ["N", 0.5, 0.8333, 0.2325], ["N", 0.5, 0.3333, 0.2325], ["N", 0.6667, 0.6667, 0.2325], ["N", 0.8333, 1.0, 0.2325], ["N", 0.6667, 0.1667, 0.2325], ["N", 0.8333, 0.5, 0.2325], ["N", 0.0, 0.8333, 0.2325], ["N", 1.0, 0.3333, 0.2325], ["H", 0.3333, 1.0, 0.254], ["H", 0.1667, 0.1667, 0.254], ["H", 0.3333, 0.5, 0.254], ["H", 0.5, 0.8333, 0.254], ["H", 0.6667, 0.6667, 0.254], ["H", 0.6667, 0.1667, 0.254], ["H", 0.8333, 0.5, 0.254], ["H", 0.0, 0.8333, 0.254], ["H", 1.0, 0.3333, 0.254], ["O", 0.3111, 0.176, 0.8559], ["Al", 0.6713, 0.5098, 0.6455], ["O", 0.725, 0.7395, 0.8776], ["Al", 0.8387, 0.2282, 0.7027], ["O", 0.3362, 0.3219, 0.6714], ["Al", 0.5286, 0.0995, 0.7931], ["O", 0.7784, 0.0643, 0.6853], ["Ga", 0.8526, 0.0356, 0.6502], ["O", 0.4429, 0.6051, 0.9089], ["O", 0.6122, 0.7917, 0.9621], ["O", 0.6326, 0.7624, 0.7299], ["Al", 0.4656, 0.3744, 0.6977], ["Ga", 0.3658, 0.8258, 0.8501], ["O", 0.4681, 0.948, 0.7227], ["Ga", 0.181, 0.1685, 0.6483], ["Ga", 0.4543, 0.6157, 0.9457], ["Al", 0.845, 0.2718, 0.8294], ["O", 0.4827, 0.7446, 0.8514], ["O", 0.4889, 0.0497, 0.9598], ["Ga", 0.0515, 0.0463, 0.7016], ["O", 0.8825, 0.676, 0.8273], ["O", 0.0821, 0.0406, 0.8133], ["Ga", 0.3392, 0.4829, 0.6487], ["O", 0.9966, 0.0216, 0.6288], ["Ga", 0.7461, 0.3441, 0.7558], ["Ga", 0.9638, 0.8499, 0.8045], ["O", 0.653, 0.4767, 0.6832], ["Ga", 0.5038, 0.8546, 0.7552], ["Al", 0.4706, 0.6029, 0.7427], ["O", 0.1085, 0.5794, 0.7741], ["O", 0.1574, 0.1815, 0.913], ["O", 0.8745, 0.2922, 0.7672], ["Al", 0.4508, 0.3013, 0.7576], ["O", 0.5606, 0.2358, 0.7693], ["O", 0.3622, 0.6858, 0.7331], ["Ga", 0.9589, 0.8176, 0.6564], ["O", 0.6689, 0.1818, 0.9101], ["O", 0.2636, 0.7837, 0.673], ["O", 0.9938, 0.8196, 0.9045], ["O", 0.9272, 0.1763, 0.8188], ["Al", 0.1531, 0.8181, 0.8947], ["O", 0.8001, 0.2582, 0.8644], ["Ga", 0.9498, 0.5859, 0.8027], ["O", 0.5997, 0.9085, 0.9056], ["O", 0.532, 0.8042, 0.6784], ["O", 0.8195, 0.0198, 0.8697], ["O", 0.1288, 0.8106, 0.6321], ["Ga", 0.5563, 0.7389, 0.8859], ["Al", 0.6577, 0.1769, 0.9461], ["Al", 0.1057, 0.6667, 0.6552], ["O", 0.9471, 0.0751, 0.7687], ["O", 0.8882, 0.9293, 0.7189], ["Ga", 0.802, 0.8941, 0.7539], ["O", 0.6977, 0.1561, 0.8067], ["Al", 0.5051, 0.8305, 0.643], ["O", 0.4399, 0.9392, 0.6295], ["Ga", 0.4751, 0.1621, 0.8554], ["O", 0.2068, 0.8386, 0.9623], ["Al", 0.7354, 0.3387, 0.8884], ["O", 0.4492, 0.0971, 0.6776], ["O", 0.295, 0.2201, 0.7785], ["O", 0.0183, 0.5157, 0.6311], ["Ga", 0.2689, 0.1451, 0.8166], ["O", 0.2916, 0.1081, 0.6296], ["O", 0.5132, 0.0142, 0.8596], ["O", 0.4193, 0.1151, 0.8171], ["O", 0.1753, 0.6975, 0.9129], ["Ga", 0.1447, 0.4667, 0.8024], ["O", 0.5925, 0.594, 0.8178], ["O", 0.3, 0.7157, 0.8169], ["O", 0.0299, 0.9879, 0.9628], ["O", 0.7587, 0.1032, 0.9598], ["Al", 0.878, 0.9051, 0.8876], ["O", 0.4639, 0.2524, 0.7221], ["O", 0.7174, 0.344, 0.9623], ["O", 0.2159, 0.836, 0.8608], ["Al", 0.5146, 0.1196, 0.7112], ["O", 0.0288, 0.0025, 0.8666], ["Ga", 0.9357, 0.8306, 0.9398], ["O", 0.6941, 0.2163, 0.722], ["Ga", 0.7133, 0.8671, 0.6968], ["O", 0.3116, 0.6457, 0.9624], ["Al", 0.8491, 0.5072, 0.9451], ["O", 0.142, 0.3761, 0.7674], ["Ga", 0.7399, 0.7023, 0.8408], ["Ga", 0.1301, 0.2058, 0.7623], ["Al", 0.319, 0.0067, 0.9453], ["Al", 0.9396, 0.0449, 0.8389], ["O", 0.8524, 0.193, 0.6296], ["Al", 0.8276, 0.1268, 0.7841], ["Ga", 0.7031, 0.9393, 0.9378], ["O", 0.1203, 0.9683, 0.6748], ["O", 0.2119, 0.3302, 0.6265], ["Ga", 0.3811, 0.7821, 0.7006], ["O", 0.3014, 0.1427, 0.9616], ["O", 0.8461, 0.3585, 0.6791], ["O", 0.8197, 0.665, 0.6313], ["O", 0.3854, 0.6606, 0.6285], ["O", 0.3943, 0.4629, 0.7172], ["O", 0.2705, 0.9959, 0.9096], ["O", 0.8897, 0.4872, 0.7324], ["Al", 0.026, 0.4255, 0.749], ["O", 0.6748, 0.9052, 0.6275], ["O", 0.9764, 0.4462, 0.8199], ["Ga", 0.8532, 0.3508, 0.6419], ["O", 0.7792, 0.487, 0.7839], ["Ga", 0.8358, 0.5047, 0.6971], ["O", 0.5998, 0.3281, 0.8686], ["O", 0.2335, 0.5036, 0.6761], ["O", 0.8484, 0.6616, 0.9599], ["O", 0.4146, 0.9281, 0.7785], ["O", 0.0815, 0.7809, 0.7925], ["Ga", 0.6836, 0.5873, 0.7848], ["Ga", 0.4373, 0.6341, 0.8156], ["O", 0.1252, 0.283, 0.9647], ["O", 0.5191, 0.5047, 0.6317], ["Ga", 0.1967, 0.0986, 0.8862], ["O", 0.692, 0.9757, 0.7656], ["O", 0.54, 0.4881, 0.7596], ["O", 0.0111, 0.5403, 0.9617], ["O", 0.0539, 0.1744, 0.6745], ["O", 0.83, 0.4774, 0.9103], ["Ga", 0.1883, 0.3522, 0.6998], ["O", 0.4825, 0.6912, 0.7772], ["O", 0.8271, 0.7657, 0.7741], ["O", 0.702, 0.3751, 0.63], ["O", 0.8388, 0.9107, 0.9237], ["Ga", 0.3131, 0.9756, 0.6548], ["Al", 0.157, 0.1646, 0.9481], ["Ga", 0.2392, 0.7715, 0.7868], ["O", 0.0147, 0.3323, 0.7168], ["Ga", 0.6837, 0.0655, 0.8793], ["O", 0.8196, 0.8579, 0.667], ["O", 0.1702, 0.1957, 0.7243], ["O", 0.8262, 0.8791, 0.8239], ["Al", 0.1782, 0.6703, 0.9473], ["O", 0.9642, 0.6575, 0.6759], ["O", 0.2836, 0.4603, 0.8199], ["O", 0.4775, 0.4851, 0.9629]]}, "definitions": "The barrier for holes is the channel's valence edge less the insulator's, and that for electrons is the insulator's conduction edge less the channel's. By our own rule, the glass's valence edge passes over one filled level for every 20 anions, which in oxides usually puts it 0.2 to 0.7 eV under the highest, and with nitrogen can put it further. Its conduction edge passes over up to as many empty levels that are spread over fewer than ten atoms.", "run_times": ["r²SCAN and HSE06 on the channel's crystal (4 atoms): 11 s on 16 vCPUs (Intel Xeon).", "melt, quench and vibrations of the glass with PET-MAD, 6 runs (125 atoms): 1,431 to 3,516 s each on 4 vCPUs (AMD EPYC, Intel Xeon).", "r²SCAN relaxation of the glass in the DFT code, 6 runs (125 atoms): 185 to 654 s each on 16 vCPUs (AMD EPYC, Intel Xeon).", "levels of the glass in the DFT code, once with HSE06 and twice with dielectric-dependent PBE0, 6 runs (125 atoms): 289 to 630 s each on 16 vCPUs (AMD EPYC, Intel Xeon).", "melt and quench of the insulator on the channel with PET-MAD, 10 runs (307 atoms): 743 to 2,523 s each on 16 vCPUs (AMD EPYC, Intel Xeon).", "r²SCAN relaxation of the stack in the DFT code, 10 runs (397 atoms): 287 to 835 s each on 16 vCPUs (AMD EPYC, Intel Xeon)."]}